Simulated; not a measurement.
{"film": "RuAl", "face": "RuAl(100)", "precursor": "Ru(Me-amd)2(CO)2", "co_reactants": ["AlH(CH3)2"], "abbreviations": {"HMe-amd": "N,N'-dimethylacetamidine, C4H10N2", "Me-amd": "N,N'-dimethylacetamidinate, C4H9N2"}, "about": "A calculated cycle of thermal atomic layer deposition (ALD), in growth on one face of the film itself, so it says nothing of nucleation on another material. Its values are calculated, and use a measurement only where they say so. The precursor and the process may never have been tried, and volatility wasn't calculated. * marks an adsorbed species, (g) a gas and (s) a solid. Formulas show which atoms are joined, and no multiple bonds.", "caveat": "In rev-vdW-DF2's tests of this slab with Cl, CO and an adatom, a finer k-mesh than the energies' moved an energy of adsorption by up to 0.02 eV (0.9%), a wider cell (where the site was the same) by 0.02 eV (0.9%), and more held layers by 0.02 eV (1.2%), where the percentages are of those energies' mean size.", "series": ["Thermal ALD on RuAl(100) with AlH(CH3)2, in which the metal's precursor changes", "Thermal ALD on RuAl(100) from Ru(Me-amd)2(CO)2, in which the co-reactant changes", "Thermal ALD from Ru(Me-amd)2(CO)2 and AlH(CH3)2, in which the film or its face changes"], "conditions": "Ru(Me-amd)2(CO)2 at 10 Pa for 2 s, then AlH(CH3)2 at 100 Pa for 10 s, each followed by 5 s in vacuum. Single AlH(CH3)2 units are in equilibrium with larger molecules, which are taken to land as such units with no barrier.", "method": {"slab": "The slab was cut from the crystal at rev-vdW-DF2's lattice (a = 2.993 Å), and is 8.8 Å thick, with its lowest 57% of atoms held and Al outermost. In rev-vdW-DF2 it had the lowest surface energy of 8 endings of 5 low-index faces that aren't polar, each in its smallest cell, at chemical potentials midway between those of the film's equilibria with its two neighbouring solids.", "dft": "Plane-wave PAW DFT in our DFT code. Each adsorbed fragment and each step was calculated alone on a slab about 11 to 14 Å wide. Learned potentials proposed poses and paths, and rev-vdW-DF2 gave the structures and the adsorbates' harmonic vibrations. r²SCAN+rVV10, optB88-vdW and RPBE are single points on those. optB88-vdW is close kin to rev-vdW-DF2, so their agreement shows little. RPBE has no dispersion, and can leave a molecule unbound on those structures, which acts as a false barrier to its landing, so its kinetics means little for bulky precursors.", "network": "The steps were listed by rule: the loss of each ligand, the scissions of small fragments, chosen transfers of H and of ligands, and the ways to volatile products. A step outside that list may be faster. A metal complex or silane that any of our cycles doses is taken only in the pose in which it lands, even where a step makes it on the face. Some have a form that is lower by 0.2 to about 2 eV, so such a step can be far too slow. A larger ligand breaks down only by the one or two routes that a rough search with the learned potential PET-MAD found easiest, and takes H in one order. That choice matters: for one Ru precursor, adding other cycles' carbon fragments cut the growth 7 to 600 times, and the precursor's own deposition thousands of times. The co-reactant by itself runs on all this cycle's steps, which depend on the precursor's ligands, so its own deposit, and whether growth counts as self-limited, can differ greatly between cycles on one face.", "rates": "Harmonic transition-state theory, on the adsorbates' own modes less a saddle's lowest, with those under 50 cm⁻¹ raised to that, and ideal gases with their full entropy. There's no tunnelling, and equivalent paths count once. Diffusion and a molecule's landing in its adsorbed state are assumed to have no barrier. An atom joins or leaves a solid, with no barrier, as a bare adatom. On a flat face a lone one usually lies well above the solid, so the last ligand may leave more easily at a real step or island. A metal atom can also do so with one of the face's O, as at a kink, and in a further run with one halogen. Either can give etching, which may or may not be real. Where DFT's layers of a compound film's own elements, or of Al or Zn, gather into islands, atoms also pass straight between those and the solids, which can speed etching as well as growth, though a step's values are a lone adatom's. Other atoms first have to leave theirs.", "simulation": "Our own mean-field rate equations, with 15 sites a nm² and nothing fitted to measurements, ran from the clean face for up to 100 cycles. Residues can go on building up for thousands, so even a growth that isn't marked as still changing may later fall, or stop. By-products never return, one with a metal, Si or B but no C or H leaves no faster than its vapour pressure in that functional allows (where it isn't also a reactant, and the calculated solids and 100 Pa of O2 can make it up; RPBE's is often many powers of ten above the others', and can give false etching), and the face keeps its structure. In a cycle, residues stay on top and block the face, and a solid that their chemical potentials favour is only noted. The precursor was also run by itself, on the steps that all its cycles on this face share, and once more with its metal's carbides, nitrides, oxides and phosphides free to grow and one atomic layer of the film within reach. Any carbon of its own can also become graphite, with no barrier, in a third such run, and in no other. In those three its own O, and its N except on a nitride, are crowded as its other fragments are. No other solid has a surface of its own, so the model can miss the growth of an oxide that ends a real window. The cycles ended sooner only where they repeated exactly, or were very slow to integrate. Any others are marked as still changing if their deposit varied by over 5% plus 0.005 atoms a nm² in the last 30, unless they swing. A swing's mean can depend on the time steps. The metal and each calculated compound of the film's two elements can grow, with no barrier to nucleation or to mixing, though a bare metal atom reaches a compound only through its pure solid, and one atomic layer of the earlier film can react in each cycle, or in the whole of a reactant's run by itself. Many windows rest on that depth. Bare foreign adatoms that are under 1e-20 a site name no solid, unless the face also holds islands of them, or bare carbon chains.", "crowding": "A fragment's binding weakens as in DFT's layers of it, or of one with the same two or more atoms other than H, and steeply beyond the densest, which a small cell can make too sharp for a large ligand. Any other, and NH3, is raised by the layer's spreading pressure times its van der Waals footprint, and if it's volatile by at most its binding. Any attraction in DFT's layers is left out, unless single atoms gather into islands. A gas with a calculated vapour pressure counts as volatile above 1e-4 Pa, a sharp switch that can itself start or stop the growth. Only this cycle's own layers lend their curves, so another cycle on this face may crowd the same fragment differently. A molecule that may lie on top of the layer takes almost no room, so one that evaporates slowly can pile up past a layer. A metal complex's saddle is raised as its reactants are, and any other by the mean of its two sides. There are no hydrogen bonds between unlike species, so NH3 and H2O are hindered too much. In 5678 of our rev-vdW-DF2 calculations of a fragment or a saddle in a layer of another, made after this rule was chosen, the mean rise was 0.52 eV, and 0.80 eV by this rule, whose mean error was 0.50 eV (77% of the rises' mean size). 40% of those layers were of O, CO, Cl or F, and 75% on pure metals. A full layer can jam, since a step's products need their whole size in it, which can give a false lack of growth. Growth can be very sensitive to those sizes: making one residue 7% smaller cut one cycle's a hundredfold, and giving fragments that differ only in H their own sizes, in place of one, moved some onsets by over 200 K, in several functionals alike. The model also assumes that H crowds only H, that bare metal atoms crowd only each other, that a co-reactant's own O, N, halogen, Si, B, Al or Zn species crowd only each other (but for O beside a halide or oxide precursor), and that all the rest crowd each other. In DFT's layers those groups do crowd each other. The assumption stands in for a real layer's defects and for reactions on top of it, so the groups' amounts can add up to more than a real face holds. One further run has a single group. Where a layer was calculated in two cells, and its lone fragment binds more strongly in the wider one than in the narrower, that gain is left out, as is any smaller repulsion."}, "checks_against_measurements": ["This model missed our pass mark against published processes (70% of each outcome right, and temperatures within 50 K, better than guessing their median and 75% in order). So did an earlier version, whose cases guided its changes. It ran at its own doses, on flat faces, and is fitted to no case, but wasn't built blind to any. Growth counted, self-limited or not, at any temperature that the paper tried, unless one foreign solid stayed favoured. The figures are rev-vdW-DF2's. Its new cases are too few for a pass. Of 6 processes that grew the metal, it grew it in 3, but all of those are just old cases with one more dose. In 6 that grew an oxide or a nitride, it grew no metal, but nothing else either. For 7 precursors, its temperatures of decomposition were a mean 219 K from the published ones (42% of the absolute temperature; +162 K with its sign), or 120 K (23%; +40 K) if their carbon can become graphite, against 85 K for guessing their median. Many of the published ones are only upper bounds, and one is disputed. On the old cases, which are no test of the changes, it grew the metal in 19 of the 24 that did (RPBE in 4, and rev-vdW-DF2 in 2 if every adsorbate crowds every other), and wrongly in 3 of the 11 that didn't. It was off by 78 K (16%; +58 K) in 18 lowest reported temperatures of growth, against 47 K for guessing, and by 267 K (50%; +255 K) in 8 of decomposition, or 126 K (24%; +37 K) with graphite, against 86 K. Temperatures outside 50 to 650 °C count as those ends, and without graphite 9 of the 15 precursors didn't decompose below 650 °C. Most of the processes that grew the metal burn the ligands of Ru, Rh or Ir, and none confirms the model's growth from a chloride, or of a silicide or an aluminide.", "Against the tabulated enthalpies of 26 whole reactions of 12 precursors (halides, carbonyls and RuO₄), for each molecule of precursor, the mean absolute error was 1.57 eV (47% of the mean size) in rev-vdW-DF2, 1.59 (47%) in r²SCAN+rVV10, 1.94 (57%) in optB88-vdW and 1.76 (52%) in RPBE. Every one was too far uphill in every method, so the methods' spread doesn't show this error. VASP repeated three of them in all but RPBE, and was a further 0.05 to 0.36 eV uphill (2% to 13% of the error). In rev-vdW-DF2, 93 differences between them of over 0.3 eV (5.1 on average) were 15% off, and 95% had the right sign. So rev-vdW-DF2 missed our pass mark (0.5 eV and 15%). For 3 that burn two precursors' ligands, the mean absolute error was 5.53 eV (8.9% of the mean size) in rev-vdW-DF2, 4.46 (7.1%) in r²SCAN+rVV10, 5.67 (9.1%) in optB88-vdW and 4.88 (7.8%) in RPBE. So rev-vdW-DF2 missed our pass mark (the same).", "Against 15 barriers of small molecules on Ru, Rh, Ir and NiAl, derived from measurements (three are those of functionals that match molecular beams, one of them RPBE), the mean absolute error was 0.41 eV (46% of the mean size) in rev-vdW-DF2, 0.50 (55%) in r²SCAN+rVV10, 0.35 (39%) in optB88-vdW and 0.16 (18%) in RPBE. On average rev-vdW-DF2 put the 7 from the gas 0.56 eV (77%) too low, the 5 splittings on the surface 0.29 eV (31%) too low and the 3 recombinations 0.28 eV (22%) too high. In rev-vdW-DF2, 29 differences between them of over 0.2 eV (0.87 on average) were 58% off, and 86% had the right sign. So rev-vdW-DF2 missed our pass mark (0.2 eV and 25%, with differences under 50% off and 85% right in sign). RPBE met it. Trends between faces are barely tested. No measured case had a halogen, a precursor or a large ligand, or was on Mo or a silicide.", "Against 9 binding energies of H, O and small molecules on Ru, Rh and Ir, derived from measurements, the mean absolute error was 0.33 eV (29% of the mean size) in rev-vdW-DF2, 0.49 (43%) in r²SCAN+rVV10, 0.33 (29%) in optB88-vdW and 0.29 (25%) in RPBE. In rev-vdW-DF2, all of them were too strong. RPBE's error is mostly that of NH₃ and two alkanes, which it binds too weakly or not at all. In rev-vdW-DF2, 7 differences between them of over 0.2 eV (0.61 on average) were 25% off, and 100% had the right sign. So rev-vdW-DF2 missed our pass mark (0.2 eV and 25%, with differences under 50% off and 85% right in sign). Trends between faces are barely tested. No measured case had a halogen, a precursor or a large ligand, or was on Mo or a compound."], "this_network": {"fragments": 92, "steps": {"with a saddle": 146, "with no saddle on their lowest proposed path": 2, "with an estimated top": 1, "left out for want of a value": 1}, "layers": 20, "left_out": ["Ru(Me-amd)2(CO)2* + H* → Ru(Me-amd)(CO)2* + HMe-amd*"]}, "how_steps_are_given": "Each functional's list is the reaction energy and the barrier (electronic, in eV), and log10 of the rate constant per second at 200, 300 and 400 °C. All are for the bare face, and count from reactants that lie apart, so crowding changes them. A rate is the constant times each reactant's coverage, and a landing's is for one site at its dose's pressure. The bonds and the prefactor are rev-vdW-DF2's, and the prefactor goes with the electronic barrier at 300 °C. The lists of fastest steps rank only scissions, chosen transfers and desorption, and not additions or most other reverse steps, which may be faster.", "cycle": {"simulation": "rev-vdW-DF2's at 375 °C", "outcome": "unlimited growth, off the film's composition, with solid C favoured; the co-reactant by itself, from the clean face, goes on depositing its own metal", "its last cycle's balance for each Ru atom, to two figures, without traces but with side reactions, which an endless supply of gas can make huge": "Ru(Me-amd)2(CO)2(g) + 1600 [AlH(CH3)2]2(g) + 0.54 [AlH(CH3)2]3(g) + 33000 AlH(CH3)2(g) → 0.1 Ru4Al13(s) + 0.57 RuAl6(s) + 3800 Al(s) + 20000 Al(CH3)3(g) + 12000 AlH2(CH3)(g) + 0.39 AlH3(g) + 1.8 CH3CHNCH3(g) + 0.1 CH2CNH(g) + 0.12 C2H4(g) + 0.63 CH2NH(g) + 0.57 C2H2(g) + 0.29 HCN(g) + 2 CO(g) + 5500 H2(g) + 250 CH3(g) + 130 CH4(g) + 1.1 NH3(g)", "route": "One closed route along that cycle's net flows, for one unit of RuAl6. Others run beside it, so its net reaction needn't be the balance.", "net": {"reaction": "Ru(Me-amd)2(CO)2(g) + 3 [AlH(CH3)2]2(g) → RuAl6(s) + 2 CH3CHNCH3(g) + CH2NH(g) + HCN(g) + 2 CO(g) + 3 H2(g) + 12 CH3(g)", "electronic energy, and free energy at 200, 300 and 400 °C with each gas at 1 bar, in eV": {"rev-vdW-DF2": [26.08, 13.16, 10.82, 8.5], "r²SCAN+rVV10": [24.56, 11.64, 9.3, 6.98], "optB88-vdW": [26.5, 13.58, 11.23, 8.91], "RPBE": [22.89, 9.97, 7.63, 5.3]}, "agreement": "The functionals agree on the sign at 300 °C, where they differ by up to 3.60 eV, or 37% of its mean size.", "by_other_methods": {"about": "Enthalpy at 298 K, partly from measurement. The gases and the solid's free atoms are in each method, in Gaussians, with rev-vdW-DF2's vibrations. The atoms condense by their elements' measured enthalpies of sublimation (CRC Handbook, 2000), and a compound forms from its elements in rev-vdW-DF2. It has no spin–orbit coupling, whose lowering of a heavy atom would put deposition further downhill. No rate or simulation uses it. Against the tabulated enthalpies of 12 reductions of gaseous halides and oxides by H₂, the mean absolute error was 0.46 eV (20% of the mean size) in ωB97M-V, 0.55 (23%) in ωB97M(2) and 0.35 (15%) in CCSD(T). So ωB97M-V missed our pass mark (0.5 eV and 15%). On the 26 reactions by which the slabs' methods were checked, the mean absolute error was 0.72 eV (21% of the mean size) in ωB97M-V, 0.85 (25%) in ωB97M(2) and 0.32 (9.4%) in CCSD(T). On the 3 that burn ligands, the mean absolute error was 1.68 eV (2.7% of the mean size) in ωB97M-V, 1.68 (2.7%) in ωB97M(2) and 0.32 (2.1%) in CCSD(T) (on the 1 that gave a value). No scored case had Rh or Ir.", "enthalpy_at_25_°C_eV": {"CCSD(T)": 23.35, "ωB97M-V": 24.05, "ωB97M(2)": 24.7}}}, "doses": [{"dose": "Ru(Me-amd)2(CO)2", "sum": "Ru(Me-amd)2(CO)2(g) → Ru(CO)* + 2 CH3CHNCH3(g) + CH2NH(g) + HCN(g) + CO(g)", "steps": [{"step": "Ru(Me-amd)2(CO)2(g) → Ru(Me-amd)2(CO)2*", "rev-vdW-DF2": [-2.19, 0.0, 3.6, 3.6, 3.6], "r²SCAN+rVV10": [-2.23, 0.0, 3.6, 3.6, 3.6], "optB88-vdW": [-2.43, 0.0, 3.6, 3.6, 3.6], "RPBE": [-0.07, 0.0, -4.8, -4.8, -4.8]}, {"step": "Ru(Me-amd)2(CO)2* → Ru(Me-amd)2(CO)* + CO*", "note": "Its top is the highest of several saddles.", "rev-vdW-DF2": [-2.17, 0.93, 3.4, 5.1, 6.4], "r²SCAN+rVV10": [-2.27, 0.84, 4.5, 6.0, 7.1], "optB88-vdW": [-2.14, 0.99, 2.8, 4.6, 5.9], "RPBE": [-1.94, 1.03, 2.4, 4.3, 5.7], "bonds_at_the_saddle": "Ru–C 2.81 Å", "log10_prefactor": 13.3}, {"step": "Ru(Me-amd)2(CO)* → Ru(Me-amd)(CO)* + Me-amd*", "rev-vdW-DF2": [-0.76, 0.39, 9.6, 10.3, 10.8], "r²SCAN+rVV10": [-0.59, 0.56, 7.8, 8.8, 9.5], "optB88-vdW": [-0.8, 0.35, 10.1, 10.7, 11.1], "RPBE": [-1.14, 0.26, 11.0, 11.5, 11.8], "bonds_at_the_saddle": "Ru–N 2.96 Å", "log10_prefactor": 13.7}, {"step": "Ru(Me-amd)(CO)* → Ru(CO)* + Me-amd*", "rev-vdW-DF2": [0.06, 0.8, 4.7, 6.2, 7.3], "r²SCAN+rVV10": [0.27, 0.83, 4.4, 6.0, 7.1], "optB88-vdW": [0.0, 0.72, 5.6, 7.0, 7.9], "RPBE": [-0.52, 0.55, 7.3, 8.4, 9.2], "bonds_at_the_saddle": "Ru–N 3.81 Å", "log10_prefactor": 13.3}, {"step": "Me-amd* → CH3CNCH3* + CH3N*", "times": "2", "rev-vdW-DF2": [0.78, 1.19, 0.7, 2.8, 4.2], "r²SCAN+rVV10": [0.95, 1.43, -1.8, 0.7, 2.4], "optB88-vdW": [0.7, 1.1, 1.7, 3.6, 4.9], "RPBE": [0.81, 1.4, -1.6, 0.9, 2.6], "bonds_at_the_saddle": "N–C 2.00 Å", "log10_prefactor": 13.2}, {"step": "CH3N* → CH2N* + H*", "rev-vdW-DF2": [0.3, 0.55, 8.1, 8.9, 9.5], "r²SCAN+rVV10": [0.51, 0.72, 6.4, 7.5, 8.3], "optB88-vdW": [0.21, 0.51, 8.6, 9.3, 9.8], "RPBE": [0.07, 0.45, 9.1, 9.8, 10.2], "bonds_at_the_saddle": "C–H 1.69 Å", "log10_prefactor": 13.8}, {"step": "CH2N* → HCN* + H*", "rev-vdW-DF2": [0.33, -3.7, -0.8, 1.2], "r²SCAN+rVV10": [0.33, 1.78, -4.4, -1.4, 0.7], "optB88-vdW": [0.36, 1.83, -4.9, -1.8, 0.3], "RPBE": [0.64, 2.04, -7.2, -3.7, -1.2], "bonds_at_the_saddle": "C–H 1.55 Å", "log10_prefactor": 14.2}, {"step": "HCN* → HCN(g)", "rev-vdW-DF2": [1.54, 1.54, 1.4, 4.2, 6.1], "r²SCAN+rVV10": [1.64, 1.64, 0.3, 3.3, 5.4], "optB88-vdW": [1.5, 1.5, 1.8, 4.5, 6.4], "RPBE": [0.8, 0.8, 9.3, 10.7, 11.7], "log10_prefactor": 17.7}, {"step": "CO* → CO(g)", "rev-vdW-DF2": [0.86, 0.86, 6.8, 8.2, 9.2], "r²SCAN+rVV10": [0.86, 0.86, 6.7, 8.2, 9.1], "optB88-vdW": [0.88, 0.88, 6.6, 8.0, 9.0], "RPBE": [0.59, 0.59, 9.6, 10.5, 11.1], "log10_prefactor": 15.7}, {"step": "CH3CNCH3* + H* → CH3CHNCH3*", "times": "2", "rev-vdW-DF2": [0.0, 0.44, 7.7, 8.5, 9.0], "r²SCAN+rVV10": [-0.06, 0.42, 7.9, 8.6, 9.2], "optB88-vdW": [0.06, 0.49, 7.1, 8.0, 8.6], "RPBE": [0.21, 0.56, 6.4, 7.4, 8.1], "bonds_at_the_saddle": "C–H 1.59 Å", "log10_prefactor": 12.3}, {"step": "CH3CHNCH3* → CH3CHNCH3(g)", "times": "2", "rev-vdW-DF2": [1.43, 1.43, 3.4, 5.9, 7.7], "r²SCAN+rVV10": [4.4, 6.8, 8.4], "optB88-vdW": [1.54, 1.54, 2.2, 5.0, 6.9], "RPBE": [0.52, 0.52, 13.0, 13.1, 13.1], "log10_prefactor": 18.5}, {"step": "CH3N* + H* → CH3NH*", "rev-vdW-DF2": [-0.61, 0.78, 5.7, 7.2, 8.2], "r²SCAN+rVV10": [-0.77, 0.7, 6.6, 7.9, 8.8], "optB88-vdW": [-0.54, 0.9, 4.5, 6.1, 7.3], "RPBE": [-0.75, 0.71, 6.5, 7.8, 8.7], "bonds_at_the_saddle": "N–H 1.50 Å", "log10_prefactor": 14.1}, {"step": "CH3NH* → CH2NH* + H*", "rev-vdW-DF2": [0.62, 0.3, 2.6, 4.1], "r²SCAN+rVV10": [0.87, 1.46, -1.0, 1.4, 3.2], "optB88-vdW": [0.53, 1.32, 0.5, 2.7, 4.2], "RPBE": [0.66, 1.35, 0.2, 2.4, 4.0], "bonds_at_the_saddle": "C–H 1.92 Å", "log10_prefactor": 14.3}, {"step": "CH2NH* → CH2NH(g)", "rev-vdW-DF2": [1.74, 1.74, -0.4, 2.7, 4.9], "r²SCAN+rVV10": [1.69, 1.69, 0.2, 3.2, 5.3], "optB88-vdW": [1.82, 1.82, -1.2, 2.1, 4.4], "RPBE": [1.18, 1.18, 5.6, 7.7, 9.1], "log10_prefactor": 18.1}]}, {"dose": "AlH(CH3)2", "sum": "3 [AlH(CH3)2]2(g) + Ru(CO)* → RuAl6(s) + CO(g) + 3 H2(g) + 12 CH3(g)", "steps": [{"step": "[AlH(CH3)2]2(g) → 2 AlH(CH3)2*", "times": "3", "rev-vdW-DF2": [-2.43, 0.0, 4.8, 4.4, 2.9], "r²SCAN+rVV10": [-2.72, 0.0, 4.9, 4.8, 4.2], "optB88-vdW": [-2.37, 0.0, 4.8, 4.5, 3.1], "RPBE": [-1.2, 0.0, 4.7, 3.1, 1.5]}, {"step": "AlH(CH3)2* → Al(CH3)2* + H*", "times": "6", "rev-vdW-DF2": [0.85, 1.08, 2.9, 4.8, 6.2], "r²SCAN+rVV10": [1.06, 1.28, 0.8, 3.1, 4.7], "optB88-vdW": [0.81, 1.05, 3.2, 5.1, 6.4], "RPBE": [0.76, 1.0, 3.8, 5.6, 6.8], "bonds_at_the_saddle": "Al–H 3.69 Å", "log10_prefactor": 14.3}, {"step": "Al(CH3)2* → Al(CH3)* + CH3*", "times": "6", "rev-vdW-DF2": [0.34, 0.6, 6.4, 7.4, 8.2], "r²SCAN+rVV10": [0.66, 0.93, 2.8, 4.5, 5.7], "optB88-vdW": [0.33, 0.55, 6.9, 7.9, 8.6], "RPBE": [0.27, 0.68, 5.5, 6.7, 7.6], "bonds_at_the_saddle": "Al–C 3.56 Å", "log10_prefactor": 12.7}, {"step": "Ru(CO)* → Ru* + CO*", "rev-vdW-DF2": [1.42, 1.91, -8.1, -4.6, -2.2], "r²SCAN+rVV10": [1.49, 1.99, -9.0, -5.4, -2.8], "optB88-vdW": [1.35, 1.91, -8.1, -4.6, -2.2], "RPBE": [1.37, 2.17, -10.9, -7.0, -4.2], "bonds_at_the_saddle": "Ru–C 3.42 Å", "log10_prefactor": 12.2}, {"step": "Al(CH3)* → Al* + CH3*", "times": "6", "rev-vdW-DF2": [-0.21, 0.18, 10.7, 11.0, 11.3], "r²SCAN+rVV10": [-0.04, 0.4, 8.4, 9.1, 9.6], "optB88-vdW": [-0.28, 0.11, 11.5, 11.7, 11.8], "RPBE": [-0.32, 0.21, 10.4, 10.8, 11.1], "bonds_at_the_saddle": "Al–C 2.97 Å", "log10_prefactor": 12.7}, {"step": "CO* → CO(g)", "values": "as above"}, {"step": "CH3* → CH3(g)", "times": "12", "rev-vdW-DF2": [2.35, 2.35, -8.4, -4.3, -1.4], "r²SCAN+rVV10": [2.12, 2.12, -5.9, -2.2, 0.3], "optB88-vdW": [2.38, 2.38, -8.7, -4.5, -1.6], "RPBE": [2.03, 2.03, -5.0, -1.5, 1.0], "log10_prefactor": 16.4}, {"step": "2 H* → H2*", "times": "3", "rev-vdW-DF2": [0.34, 1.19, 0.7, 2.8, 4.3], "r²SCAN+rVV10": [0.15, 1.0, 2.8, 4.5, 5.8], "optB88-vdW": [0.44, 1.35, -1.0, 1.4, 3.2], "RPBE": [0.33, 1.31, -0.6, 1.8, 3.5], "bonds_at_the_saddle": "H–H 1.11 Å", "log10_prefactor": 13.3}, {"step": "H2* → H2(g)", "times": "3", "rev-vdW-DF2": [0.05, 0.05, 11.7, 11.7, 11.6], "r²SCAN+rVV10": [0.04, 0.04, 11.8, 11.7, 11.6], "optB88-vdW": [0.06, 0.06, 11.6, 11.6, 11.5], "RPBE": [-0.01, 0.0, 12.3, 12.1, 12.0], "log10_prefactor": 12.1}, {"step": "Ru* → Ru(s)", "reaction_energy_eV": {"rev-vdW-DF2": -1.54, "r²SCAN+rVV10": -1.83, "optB88-vdW": -1.37, "RPBE": -1.11}}, {"step": "1/6 Ru(s) + Al* → 1/6 RuAl6(s)", "times": "6", "reaction_energy_eV": {"rev-vdW-DF2": -1.14, "r²SCAN+rVV10": -1.45, "optB88-vdW": -1.07, "RPBE": -1.1}}]}]}, "competing_reactions": {"fastest_steps_of_each_reactant_and_ligand": {"Ru(Me-amd)2(CO)2*": [{"step": "Ru(Me-amd)2(CO)2* → Ru(Me-amd)2(CO)* + CO*", "values": "as above"}, {"step": "Ru(Me-amd)2(CO)2* → Ru(Me-amd)(CO)2* + Me-amd*", "rev-vdW-DF2": [-3.64, 1.0, 1.9, 3.8, 5.1], "r²SCAN+rVV10": [-3.81, 1.0, 2.0, 3.8, 5.1], "optB88-vdW": [-3.5, 0.98, 2.2, 4.0, 5.3], "RPBE": [-3.47, 0.79, 4.1, 5.6, 6.7], "bonds_at_the_saddle": "Ru–N 2.28 Å", "log10_prefactor": 12.6}, {"step": "Ru(Me-amd)2(CO)2* → Ru(Me-amd)2(CO)2(g)", "rev-vdW-DF2": [2.19, 2.19, -1.2, 2.9, 5.7], "r²SCAN+rVV10": [2.23, 2.23, -1.6, 2.5, 5.3], "optB88-vdW": [2.43, 2.43, -3.7, 0.8, 3.9], "RPBE": [0.07, 0.07, 13.0, 13.1, 13.1], "log10_prefactor": 22.1}], "AlH(CH3)2*": [{"step": "AlH(CH3)2* → AlH(CH3)* + CH3*", "rev-vdW-DF2": [0.5, 0.67, 5.5, 6.7, 7.5], "r²SCAN+rVV10": [0.72, 0.81, 4.0, 5.4, 6.5], "optB88-vdW": [0.45, 0.65, 5.6, 6.8, 7.6], "RPBE": [0.34, 0.69, 5.3, 6.5, 7.4], "bonds_at_the_saddle": "Al–C 2.68 Å", "log10_prefactor": 12.5}, {"step": "AlH(CH3)2* → Al(CH3)2* + H*", "values": "as above"}, {"step": "AlH(CH3)2* → AlH(CH3)2(g)", "rev-vdW-DF2": [1.99, 1.99, -1.8, 1.7, 4.1], "r²SCAN+rVV10": [2.23, 2.23, -4.4, -0.4, 2.3], "optB88-vdW": [1.97, 1.97, -1.6, 1.9, 4.3], "RPBE": [1.28, 1.28, 5.8, 8.0, 9.5], "log10_prefactor": 19.2}], "Me-amd*": [{"step": "Me-amd* → CH3CNCH3* + CH3N*", "values": "as above"}, {"step": "Me-amd* → CH3NC(CH3)NCH2* + H*", "rev-vdW-DF2": [0.43, 1.59, -2.8, -0.2, 1.7], "r²SCAN+rVV10": [0.69, 1.66, -3.6, -0.9, 1.1], "optB88-vdW": [0.34, 1.67, -3.7, -0.9, 1.1], "RPBE": [0.48, 1.75, -4.6, -1.6, 0.5], "bonds_at_the_saddle": "C–H 1.50 Å", "log10_prefactor": 13.8}], "CO*": [{"step": "CO* → CO(g)", "values": "as above"}, {"step": "CO* → C* + O*", "rev-vdW-DF2": [-0.47, 0.68, 4.5, 5.7, 6.5], "r²SCAN+rVV10": [-0.29, 0.87, 2.5, 4.0, 5.1], "optB88-vdW": [-0.59, 0.61, 5.3, 6.3, 7.0], "RPBE": [-0.27, 1.0, 1.1, 2.9, 4.1], "bonds_at_the_saddle": "C–O 2.13 Å", "log10_prefactor": 11.7}], "CH3*": [{"step": "CH3* → CH2* + H*", "rev-vdW-DF2": [0.78, 1.94, -7.1, -3.8, -1.4], "r²SCAN+rVV10": [1.02, 2.0, -7.7, -4.3, -1.8], "optB88-vdW": [0.7, 2.04, -8.2, -4.7, -2.2], "RPBE": [0.83, 2.09, -8.7, -5.1, -2.5], "bonds_at_the_saddle": "C–H 1.45 Å", "log10_prefactor": 13.3}, {"step": "CH3* → CH3(g)", "values": "as above"}]}, "the_precursor_alone": {"about": "One dose and purge of the precursor on the clean face at 400 °C, in rev-vdW-DF2's simulation.", "gases_given_off_less_taken_up_per_nm2": {"CH3CHNCH3(g)": 5.2, "Ru(Me-amd)2(CO)2(g)": -3.2, "CO(g)": 3.2, "NH3(g)": 1.9, "CH2NH(g)": 1.7, "C2H2(g)": 1.5, "C2H4(g)": 1.3}, "left_on_each_nm2": {"Ru(CO)*": 2.9, "N*": 2.0, "CHCN*": 0.87, "Ru(CO)2*": 0.16}, "one_of_its_routes": "Ru(Me-amd)2(CO)2(g) → Ru(CO)* + 8/5 CH3CHNCH3(g) + 2 CH2NH(g) + 1/5 C2H2(g) + 2/5 CHCN* + CO(g)", "steps": [{"step": "Ru(Me-amd)2(CO)2(g) → Ru(Me-amd)2(CO)2*", "values": "as above"}, {"step": "Ru(Me-amd)2(CO)2* → Ru(Me-amd)2(CO)* + CO*", "values": "as above"}, {"step": "Ru(Me-amd)2(CO)* → Ru(Me-amd)(CO)* + Me-amd*", "values": "as above"}, {"step": "Ru(Me-amd)(CO)* → Ru(CO)* + Me-amd*", "values": "as above"}, {"step": "Me-amd* → CH3NC(CH3)NCH2* + H*", "times": "2/5", "values": "as above"}, {"step": "CH3NC(CH3)NCH2* → CH3NC(CH3)NCH* + H*", "times": "2/5", "rev-vdW-DF2": [0.93, 1.47, -0.6, 1.9, 3.6], "r²SCAN+rVV10": [1.0, 1.57, -1.7, 1.0, 2.9], "optB88-vdW": [0.94, 1.47, -0.6, 1.9, 3.6], "RPBE": [1.12, 1.51, -1.1, 1.5, 3.3], "bonds_at_the_saddle": "C–H 1.92 Å", "log10_prefactor": 14.8}, {"step": "Me-amd* → CH3CNCH3* + CH3N*", "times": "8/5", "values": "as above"}, {"step": "CH3NC(CH3)NCH* → CH3NC(CH3)N* + CH*", "times": "2/5", "rev-vdW-DF2": [-0.21, 1.03, 3.1, 5.0, 6.3], "r²SCAN+rVV10": [-0.15, 1.1, 2.4, 4.4, 5.8], "optB88-vdW": [-0.28, 0.97, 3.8, 5.5, 6.7], "RPBE": [-0.37, 0.91, 4.4, 6.0, 7.2], "bonds_at_the_saddle": "C–N 2.25 Å", "log10_prefactor": 14.0}, {"step": "CH3NC(CH3)N* → CH3NC(CH2)N* + H*", "times": "2/5", "rev-vdW-DF2": [-0.1, 1.26, 0.1, 2.2, 3.6], "r²SCAN+rVV10": [0.01, 1.25, 0.2, 2.2, 3.7], "optB88-vdW": [-0.14, 1.34, -0.8, 1.4, 3.0], "RPBE": [0.09, 1.53, -2.8, -0.3, 1.6], "bonds_at_the_saddle": "C–H 1.55 Å", "log10_prefactor": 13.2}, {"step": "CH3NC(CH2)N* → CH2CN* + CH3N*", "times": "2/5", "rev-vdW-DF2": [0.88, 1.36, -0.1, 2.3, 4.1], "r²SCAN+rVV10": [1.0, 1.55, -2.1, 0.7, 2.6], "optB88-vdW": [0.82, 1.26, 1.0, 3.2, 4.8], "RPBE": [0.93, 1.18, 1.8, 3.9, 5.4], "bonds_at_the_saddle": "C–N 2.07 Å", "log10_prefactor": 14.3}, {"step": "CH2CN* → CHCN* + H*", "times": "2/5", "rev-vdW-DF2": [0.45, 1.5, -0.4, 2.2, 4.0], "r²SCAN+rVV10": [0.63, 1.51, -0.5, 2.1, 3.9], "optB88-vdW": [0.34, 1.52, -0.6, 2.0, 3.8], "RPBE": [0.16, 1.3, 1.8, 4.0, 5.5], "bonds_at_the_saddle": "C–H 1.53 Å", "log10_prefactor": 15.4}, {"step": "CO* → CO(g)", "values": "as above"}, {"step": "2 CH* → C2H2*", "times": "1/5", "rev-vdW-DF2": [-0.87, 0.91, 2.8, 4.5, 5.7], "r²SCAN+rVV10": [-0.76, 0.92, 2.6, 4.4, 5.6], "optB88-vdW": [-1.01, 0.93, 2.5, 4.3, 5.5], "RPBE": [-1.04, 1.05, 1.2, 3.2, 4.6], "bonds_at_the_saddle": "C–C 2.32 Å", "log10_prefactor": 12.5}, {"step": "C2H2* → C2H2(g)", "times": "1/5", "rev-vdW-DF2": [1.75, 1.75, -1.6, 1.5, 3.7], "r²SCAN+rVV10": [1.64, 1.64, -0.4, 2.5, 4.6], "optB88-vdW": [1.84, 1.84, -2.5, 0.8, 3.1], "RPBE": [1.39, 1.39, 2.2, 4.7, 6.4], "log10_prefactor": 17.0}, {"step": "CH3CNCH3* + H* → CH3CHNCH3*", "times": "8/5", "values": "as above"}, {"step": "CH3CHNCH3* → CH3CHNCH3(g)", "times": "8/5", "values": "as above"}, {"step": "CH3N* + H* → CH3NH*", "times": "2", "values": "as above"}, {"step": "CH3NH* → CH2NH* + H*", "times": "2", "values": "as above"}, {"step": "CH2NH* → CH2NH(g)", "times": "2", "values": "as above"}]}, "by_thermodynamics": {"about": "Each reactant's most favourable overall reaction by itself or with the film, whatever its rate, among the calculated solids and this network's gases, by rev-vdW-DF2's free energy at 300 °C.", "Ru(Me-amd)2(CO)2": {"reaction": "16/3 RuAl(s) + Ru(Me-amd)2(CO)2(g) → 2/3 Al2O3(s) + 4 AlN(s) + 19/3 Ru(s) + 11/2 C(s) + 9/2 CH4(g)", "electronic energy, and free energy at 200, 300 and 400 °C with each gas at 1 bar, in eV": {"rev-vdW-DF2": [-15.93, -17.2, -17.38, -17.55], "r²SCAN+rVV10": [-16.79, -18.06, -18.25, -18.41], "optB88-vdW": [-17.0, -18.27, -18.45, -18.62], "RPBE": [-12.39, -13.67, -13.85, -14.01]}, "agreement": "The functionals agree on the sign at 300 °C, where they differ by up to 4.60 eV, or 27% of its mean size."}, "AlH(CH3)2": {"reaction": "2 RuAl(s) + AlH(CH3)2(g) → Ru2Al3(s) + 1/4 C(s) + 7/4 CH4(g)", "electronic energy, and free energy at 200, 300 and 400 °C with each gas at 1 bar, in eV": {"rev-vdW-DF2": [-2.38, -2.33, -2.35, -2.35], "r²SCAN+rVV10": [-2.65, -2.59, -2.61, -2.62], "optB88-vdW": [-2.22, -2.17, -2.18, -2.19], "RPBE": [-2.33, -2.28, -2.3, -2.3]}, "agreement": "The functionals agree on the sign at 300 °C, where they differ by up to 0.43 eV, or 18% of its mean size."}}, "decomposition_in_the_gas": {"method": "Single points in Gaussian bases in our DFT code, on PBE0-D3(BJ) structures, for the single steps that a search with the learned potential OrbMol-v2 found likeliest. Saddles have transition-state theory's rates, and bonds that break without one a ceiling, from rejoining at every collision. The rates are for 10 Pa of the vapour in 100 Pa of N2, and are forward ones alone, so less is lost where the products rejoin. Surfaces, chains and routes of several steps aren't counted, and can be far faster. Against 5 measured rates of silanes' and aluminium alkyls' eliminations at high pressure, the rates were off by a mean factor of 18.1 in ωB97M-V, 19.8 in PBE0-D3(BJ) and 86.0 in r²SCAN-D4. As free-energy barriers, in ωB97M-V, 8 differences between them of over 0.2 eV (0.68 on average) were 29% off, and 100% had the right sign. So ωB97M-V missed our pass mark (tenfold, with differences under 50% off and 85% right in sign). No transition metal's rate was checked, nor the slowing at low pressure. These rates aren't in the simulation.", "Ru(Me-amd)2(CO)2": {"fastest_at_400_°C": "Ru(Me-amd)2(CO)2 → Ru(Me-amd)2(CO) + CO", "log10 of a ceiling on the calculated channels' forward rate per second at 200, 300 and 400 °C": {"ωB97M-V": [0.5, 3.6, 5.7], "PBE0-D3(BJ)": [-1.7, 1.6, 4.0], "r²SCAN-D4": [-1.7, 2.1, 3.8], "ωB97M(2)": [-1.5, 2.0, 4.4], "CCSD(T)": [-0.5, 2.7, 5.0]}}, "AlH(CH3)2": {"fastest_at_400_°C": "AlH(CH3)2 → AlH(CH3) + CH3", "log10 of a ceiling on the calculated channels' forward rate per second at 200, 300 and 400 °C": {"ωB97M-V": [-20.9, -14.0, -9.5], "PBE0-D3(BJ)": [-19.9, -12.5, -7.8], "r²SCAN-D4": [-18.8, -11.5, -6.9], "ωB97M(2)": [-21.1, -13.9, -9.3], "CCSD(T)": [-20.2, -13.2, -8.7]}, "notes_on_the_results": {"doubts": ["The splitting of Al2H2(CH3)4 or Al3H3(CH3)6 isn't counted as decomposition. In ωB97M-V, under 0.1% of the formula units in 10 Pa are single AlH(CH3)2 at 100 °C, and 99.9% at 400 °C. The total lacks their reactions with each other, and the oligomers' own channels."]}}}}, "simulated_growth": {"about": "Simulated every 25 °C. Growth is the metal's atoms a nm² in the last cycle, and counts from 0.15. It's unlimited, as in chemical vapour deposition, if it's over 30 or if a dose of the precursor by itself still deposits over a quarter as much after 200 to 1,900 s of it, on the shared steps, which lack any traps or routes that this cycle's add. That deposit may then still be changing, by tenfold or more. What one reactant deposits otherwise is named at about that share, and etching is a net loss of the metal. Such rates assume an endless supply of gas. Self-limited growth needn't be saturated, since the cycle may clear the residues that stop a reactant by itself. A window is where growth is self-limited, the metal's share of the deposit is within 9 at.% of the film's, the precursor doesn't go on depositing with its residues, and no foreign solid is named. One is named only if it's favoured at the end of every dose (in unlimited growth, of the precursor's), among the elements and the incomplete set of compounds, nearly all binary, that were calculated. The face also has to hold over one atom a nm² of each of its foreign elements, even if only in whole ligands, so a solid may be favoured within a window too. Of several, the one that gains most for each of its atoms is named, though another may be more stable. All four functionals put every checked deposition from a halide, a carbonyl or RuO4 too far uphill, by about half of its enthalpy's mean size, so a lack of growth, or etching, may be false even where they agree.", "doubt": "Its outcome depends on steps whose tops weren't found. Any metal from the precursor by itself grows at this compound face's rates, though it would soon cover the face, so such growth may be false. As the precursor lands, a ligand already lets go of much of its hold on the metal, so its binding includes that, and its first barriers aren't those of the whole molecule. Whether a search finds such a form is partly chance, and can make similar precursors' binding differ by over 2 eV. The precursor's carbon has no sink in the model's main runs, so any that stays shuts the face, and limits the growth by assumption. A lack of deposition by the precursor alone, or a window's upper end, is therefore no sign that it's stable. In the other limit, if its carbon can also become graphite with no barrier, which may be too easy, the precursor alone first goes on depositing at 400 °C in rev-vdW-DF2. Only bare C atoms and chains become graphite, so any other fragments can jam the face, and delay that by over 100 K. No calculated solid limits how fast AlH3 can leave, so that volatility is assumed.", "rev-vdW-DF2": {"outcomes": {"50 to 150 °C": "no growth of RuAl, with solid C favoured", "175 to 200 °C": "no growth of RuAl, with solid Al2O3 favoured", "225 °C": "no growth of RuAl, with solid Al2O3 favoured; the co-reactant by itself, from the clean face, goes on depositing its own metal", "250 to 350 °C": "the cycles deposit an excess of the co-reactant's metal, with solid Al2O3 favoured; the co-reactant by itself, from the clean face, goes on depositing its own metal", "375 to 400 °C": "unlimited growth, off the film's composition, with solid C favoured; the co-reactant by itself, from the clean face, goes on depositing its own metal", "425 to 550 °C": "unlimited growth, off the film's composition, with solid AlN favoured; the co-reactant by itself, from the clean face, goes on depositing its own metal", "575 to 650 °C": "unlimited growth, off the film's composition, with solid C favoured; the co-reactant by itself, from the clean face, goes on depositing its own metal"}, "°C": [100, 150, 200, 250, 300, 350, 400], "Ru in a cycle": [0, 0, 0, 0, 0, 0.048, 0.55], "Al in a cycle": [0, 0.014, 0.18, 3.2, 24, 220, 1800], "Ru from the precursor alone, with no sink for its carbon": [0, 0, 0, 0, 0, 0.011, 0.17], "Ru from the precursor alone, if its residues can form solids, and its carbon graphite, with no barrier": [0, 0, 0, 0, 0, 0.012, 0.17], "atoms from AlH(CH3)2 alone, in one dose after a long exposure of the clean face": [0, 0, 0.12, 2.1, 27, 250, 2000], "still_changing_in_the_last_cycle": "175 to 200 °C", "C left in broken ligands by its first dose": [0, 0.0072, 0.11, 1.6, 3.5, 2.2, 1.8], "at_225_°C_where_the_cycles_give_no_growth": {"left_on_each_nm2": {"AlH2(CH3)*": 8.3, "Al*": 7.7, "Ru(CO)*": 4.4, "O*": 1.5}, "most_limiting_step": "The face is still slowly filling with C, of which the doses remove less than they bring."}}, "r²SCAN+rVV10": {"outcomes": {"50 to 225 °C": "no growth of RuAl, with solid C favoured", "250 to 275 °C": "no growth of RuAl, with solid Al2O3 favoured; the co-reactant by itself, from the clean face, goes on depositing its own metal", "300 to 350 °C": "the cycles deposit an excess of the co-reactant's metal, with solid Al2O3 favoured; the co-reactant by itself, from the clean face, goes on depositing its own metal", "375 to 400 °C": "the cycles deposit an excess of the co-reactant's metal, with solid C favoured; the co-reactant by itself, from the clean face, goes on depositing its own metal", "425 to 450 °C": "unlimited growth, off the film's composition, with solid C favoured; the co-reactant by itself, from the clean face, goes on depositing its own metal", "475 to 525 °C": "unlimited growth, off the film's composition, with solid AlN favoured; the co-reactant by itself, from the clean face, goes on depositing its own metal", "550 °C": "unlimited growth, off the film's composition, with solid AlN favoured; a dose converts or removes nearly all of the main solid within reach, so the amounts may depend on that assumed depth; the co-reactant by itself, from the clean face, goes on depositing its own metal", "575 °C": "unlimited growth, off the film's composition, with solid AlN favoured; the co-reactant by itself, from the clean face, goes on depositing its own metal", "600 to 650 °C": "unlimited growth, off the film's composition, with solid C favoured; the co-reactant by itself, from the clean face, goes on depositing its own metal"}, "°C": [100, 150, 200, 250, 300, 350, 400], "Ru in a cycle": [0, 0, 0, 0, 0, 0.011, 0.15], "Al in a cycle": [0, 0, 0, 0.059, 1.8, 20, 140], "Ru from the precursor alone, with no sink for its carbon": [0, 0, 0, 0, 0, 0, 0.039], "Ru from the precursor alone, if its residues can form solids, and its carbon graphite, with no barrier": [0, 0, 0, 0, 0, 0, 0.045], "atoms from AlH(CH3)2 alone, in one dose after a long exposure of the clean face": [0, 0, 0, 0.22, 2.2, 20, 140], "still_changing_in_the_last_cycle": "250 °C", "C left in broken ligands by its first dose": [0, 0, 0.011, 0.24, 2.1, 3.9, 3.2], "at_275_°C_where_the_cycles_give_no_growth": {"left_on_each_nm2": {"AlH2(CH3)*": 9.1, "Al*": 5.7, "Ru(CO)*": 4.2, "CH3NC(CH2)N*": 0.6}, "most_limiting_step": "The face is still slowly filling with O, of which the doses remove less than they bring."}}, "optB88-vdW": {"outcomes": {"50 to 175 °C": "no growth of RuAl, with solid C favoured", "200 to 250 °C": "no growth of RuAl, with solid Al2O3 favoured", "275 to 375 °C": "the cycles deposit an excess of the co-reactant's metal, with solid Al2O3 favoured; the co-reactant by itself, from the clean face, goes on depositing its own metal", "400 °C": "unlimited growth, off the film's composition, with solid C favoured; the co-reactant by itself, from the clean face, goes on depositing its own metal", "425 to 550 °C": "unlimited growth, off the film's composition, with solid AlN favoured; the co-reactant by itself, from the clean face, goes on depositing its own metal", "575 to 650 °C": "unlimited growth, off the film's composition, with solid C favoured; the co-reactant by itself, from the clean face, goes on depositing its own metal"}, "°C": [100, 150, 200, 250, 300, 350, 400], "Ru in a cycle": [0, 0, 0, 0, 0, 0.038, 0.46], "Al in a cycle": [0, 0.013, 0.024, 0.35, 5.3, 27, 200], "Ru from the precursor alone, with no sink for its carbon": [0, 0, 0, 0, 0, 0.0088, 0.13], "Ru from the precursor alone, if its residues can form solids, and its carbon graphite, with no barrier": [0, 0, 0, 0, 0, 0.0097, 0.13], "atoms from AlH(CH3)2 alone, in one dose after a long exposure of the clean face": [0, 0, 0.017, 0.13, 3.6, 28, 200], "still_changing_in_the_last_cycle": "200 to 225 °C", "C left in broken ligands by its first dose": [0.014, 0.027, 0.099, 0.97, 2.7, 1.1, 0.54], "at_250_°C_where_the_cycles_give_no_growth": {"left_on_each_nm2": {"Al*": 8.8, "AlH2(CH3)*": 8.0, "Ru(CO)*": 3.6, "O*": 1.0}, "most_limiting_step": "The face is still slowly filling with O, of which the doses remove less than they bring."}}, "RPBE": {"outcomes": {"50 to 175 °C": "no growth of RuAl", "200 °C": "no growth of RuAl, with solid Al4C3 favoured", "225 °C": "no growth of RuAl; the co-reactant by itself, from the clean face, goes on depositing its own metal", "250 to 650 °C": "the cycles deposit an excess of the co-reactant's metal; the co-reactant by itself, from the clean face, goes on depositing its own metal"}, "°C": [100, 150, 200, 250, 300, 350, 400], "Ru in a cycle": [0, 0, 0, 0, 0, 0, 0], "Al in a cycle": [0, 0.024, 0.22, 1.5, 6.5, 62, 430], "Ru from the precursor alone, with no sink for its carbon": [0, 0, 0, 0, 0, 0, 0], "Ru from the precursor alone, if its residues can form solids, and its carbon graphite, with no barrier": [0, 0, 0, 0, 0, 0, 0], "atoms from AlH(CH3)2 alone, in one dose after a long exposure of the clean face": [0, 0, 0.096, 1.3, 6.5, 62, 430], "still_changing_in_the_last_cycle": "175 °C", "C left in broken ligands by its first dose": [0, 0, 0, 0, 0, 0, 0], "at_225_°C_where_the_cycles_give_no_growth": {"left_on_each_nm2": {"Al*": 5.4, "H*": 1.3, "AlH3*": 0.92, "AlH2(CH3)*": 0.25}}}, "rev-vdW-DF2, if every adsorbate crowds every other": {"50 to 175 °C": "no growth of RuAl, with solid C favoured", "200 to 225 °C": "no growth of RuAl, with solid Al2O3 favoured", "250 to 275 °C": "no growth of RuAl, with solid Al2O3 favoured; the co-reactant by itself, from the clean face, goes on depositing its own metal", "300 to 375 °C": "the cycles deposit an excess of the co-reactant's metal, with solid C favoured; the co-reactant by itself, from the clean face, goes on depositing its own metal", "400 to 425 °C": "unlimited growth, off the film's composition, with solid C favoured; the co-reactant by itself, from the clean face, goes on depositing its own metal", "450 to 500 °C": "unlimited growth, off the film's composition, with solid AlN favoured; the co-reactant by itself, from the clean face, goes on depositing its own metal", "525 to 625 °C": "unlimited growth, off the film's composition, with solid C favoured; the co-reactant by itself, from the clean face, goes on depositing its own metal", "650 °C": "unlimited growth, off the film's composition; the co-reactant by itself, from the clean face, goes on depositing its own metal"}}, "one_simulated_cycle": {"about": "Cycle 100 of rev-vdW-DF2's simulation at 375 °C, on each nm². Only the largest amounts are given.", "doses": [{"dose": "Ru(Me-amd)2(CO)2", "gases_given_off_less_taken_up": {"CH3CHNCH3(g)": 0.31, "CO(g)": 0.22, "Ru(Me-amd)2(CO)2(g)": -0.17, "CH2NH(g)": 0.11, "C2H2(g)": 0.098, "NH3(g)": 0.057, "HCN(g)": 0.05}, "left_after_its_purge": {"Al*": 8.4, "Ru(CO)*": 4.4, "Ru(CO)2*": 0.47, "N*": 0.14}, "change_in_solids": {"Al(s)": -0.23, "RuAl6(s)": 0.037}}, {"dose": "AlH(CH3)2", "gases_given_off_less_taken_up": {"AlH(CH3)2(g)": -5700, "Al(CH3)3(g)": 3400, "AlH2(CH3)(g)": 2200, "H2(g)": 950, "[AlH(CH3)2]2(g)": -270, "CH3(g)": 43, "CH4(g)": 22}, "left_after_its_purge": {"Al*": 8.5, "Ru(CO)*": 4.3, "Ru(CO)2*": 0.46}, "change_in_solids": {"Al(s)": 660, "RuAl6(s)": 0.063}}]}, "simulated_window_up_to_400_°C": {"rev-vdW-DF2": "none", "r²SCAN+rVV10": "none", "optB88-vdW": "none", "RPBE": "none", "agreement": "No functional has one.", "rev-vdW-DF2, if every adsorbate crowds every other": "none", "rev-vdW-DF2, if the steps whose tops weren't found have no barrier": "none"}}